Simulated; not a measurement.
{"formula": "C4H9CdCl3N2O", "space_group": "P2_1/c", "property": "Bader charges", "method": {"name": "r²SCAN+rVV10, with Bader's analysis of the density", "program": "our DFT code", "known_error": "In our tests on over 100 crystals, our DFT code's and VASP's mean charges of an element differed by 0.01 e in the median, and by about 0.3 e at most, in perchlorates, where our DFT code's match a calculation with all the electrons."}, "notes": ["Sites are numbered by element in the order of the structure's list, and are given only where an element's atoms differ by 0.05 e or more.", "A Bader charge is not an oxidation state: in a salt it's usually smaller, and in an alloy it also counts how the atoms share the space.", "Our own script averages the atoms' charges, and gives any maximum of the density on a bond between two like atoms of a non-metal or metalloid to those atoms.", "The remaining notes are on the crystal's structure and ground state.", "The gap in r²SCAN+rVV10 is typically 20 to 30% too narrow, by our tests."], "structure": {"cell": {"a": 8.979, "b": 14.463, "c": 7.366, "beta": 94.38}, "sites": [["N", "4e", 0.0583, 0.0501, 0.2074], ["N", "4e", 0.1462, 0.0191, 0.7473], ["H", "4e", 0.0242, 0.6437, 0.9484], ["H", "4e", 0.0331, 0.6751, 0.4119], ["H", "4e", 0.1128, 0.6562, 0.7434], ["H", "4e", 0.1708, 0.0621, 0.2032], ["H", "4e", 0.1945, 0.585, 0.9168], ["H", "4e", 0.2224, 0.0662, 0.7067], ["H", "4e", 0.2999, 0.5846, 0.3554], ["H", "4e", 0.4076, 0.0863, 0.4891], ["H", "4e", 0.4765, 0.0624, 0.6854], ["Cd", "4e", 0.4201, 0.2364, 0.1574], ["C", "4e", 0.0023, 0.5276, 0.7729], ["C", "4e", 0.0554, 0.6085, 0.355], ["C", "4e", 0.088, 0.6074, 0.8502], ["C", "4e", 0.1852, 0.5645, 0.3265], ["O", "4e", 0.4008, 0.1005, 0.6186], ["Cl", "4e", 0.2112, 0.2411, 0.89], ["Cl", "4e", 0.3787, 0.7376, 0.5783], ["Cl", "4e", 0.406, 0.0568, 0.2002]], "relaxed_in": "r²SCAN+rVV10", "starting_structure": "a measured one from the Crystallography Open Database"}, "values": {"mean_charges_e": {"N": -1.35, "H": 0.32, "Cd": 1.24, "C": 0.48, "O": -1.23, "Cl": -0.69}, "charges_of_unlike_sites_e": {"H1": 0.07, "H2": 0.15, "H3": 0.09, "H4": 0.52, "H5": 0.07, "H6": 0.54, "H7": 0.17, "H8": 0.61, "H9": 0.61, "C1": 1.09, "C2": 0.4, "C3": 0.01, "C4": 0.41}, "mean_basin_volumes_Å3": {"N": 13.8, "H": 4.6, "Cd": 15.5, "C": 9.8, "O": 17.7, "Cl": 32.2}}, "ground_state": {"method": "r²SCAN+rVV10", "program": "our DFT code", "energy_above_hull_meV_per_atom": 119, "magnetic_order": "none"}, "notes_on_the_results": {"notes": ["The remaining notes are on the crystal's structure and ground state.", "Its volume ends 5% smaller than in the measured structure from which it began. The calculation leaves out thermal and zero-point expansion."]}, "run_times": {"this_property": ["Our DFT code, r²SCAN+rVV10 single point with Bader charges (80 atoms, 40 k-points): 56 s on 16 vCPUs (AMD EPYC)."]}}